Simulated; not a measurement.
{"step": "NiCp(NO)* + H* → Ni(NO)* + CpH*", "abbreviations": {"CpH": "cyclopentadiene, C5H6", "Cp": "cyclopentadienyl, C5H5"}, "face": "NiAl(100)", "about": "Part of a network of reactions for the thermal atomic layer deposition of NiAl on itself. The slab was cut from the crystal at rev-vdW-DF2's lattice (a = 2.881 Å), and is 8.6 Å thick, with its lowest 57% of atoms held and Al outermost. In rev-vdW-DF2 its surface energy is 26% above that of the lowest face that was tried, (110), at chemical potentials midway between those of the film's equilibria with its two neighbouring solids. In rev-vdW-DF2's tests of this slab with Cl, CO and an adatom, a finer k-mesh than the energies' moved an energy of adsorption by up to 0.02 eV (1.4%), a wider cell (where the site was the same) by 0.007 eV (0.4%), and more held layers by 0.03 eV (1.9%), where the percentages are of those energies' mean size.", "method": "Plane-wave PAW DFT in our DFT code. rev-vdW-DF2 made the structures and vibrations, from starts that learned potentials proposed, and r²SCAN+rVV10, optB88-vdW and RPBE are single points on those structures. optB88-vdW is close kin to rev-vdW-DF2, so their agreement shows little, and RPBE has no dispersion, so it binds large fragments too weakly. A star marks what is adsorbed. Each fragment is alone in its cell on a clean face, where a film that grows is crowded and rough. Energies are electronic, with no zero-point energy unless they say so. The slab is Al48Ni36, with its lowest 48 atoms held, in a cell of 1.00 nm² by 27.5 Å, with a dipole correction. Its k-mesh is 2×2 shifted for structures and 3×3 shifted for energies, which are extrapolated from a Gaussian smearing of 0.2 eV. Each energy had a search for lower electronic states. rev-vdW-DF2's also tested for a magnet, and the other methods have spin only where it found one. Wavenumbers are with the slab held still, so by the reduced mass the stretch of a bond to one of its atoms is too low, by up to about half where that atom is much the lighter. Reactants and products are each at their lowest found, and apart, from runs that aren't among those timed here. For a metal complex that any cycle doses, a whole silane, H2, O2, O3 and N2O, that is only among the forms in which it lands from the gas. Atoms count as bonded within 1.22 times the sum of their covalent radii plus 0.1 Å, and hollows of different stacking aren't told apart.", "search": "The learned potential PET-MAD began 64 scans, and refined the lowest. Another learned potential climbed from 32 copies of the lowest tops. DFT tried 1 of the lowest paths, and a lower one may exist. Moves between sites and conformers are taken to be faster than the step. One calculator jumped between all these structures, which is the likely cause of any warning on its trajectory's energy.", "known_errors": ["Against 15 barriers of small molecules on Ru, Rh, Ir and NiAl, derived from measurements (three are those of functionals that match molecular beams, one of them RPBE), the mean absolute error was 0.41 eV (46% of the mean size) in rev-vdW-DF2, 0.50 (55%) in r²SCAN+rVV10, 0.35 (39%) in optB88-vdW and 0.16 (18%) in RPBE. On average rev-vdW-DF2 put the 7 from the gas 0.56 eV (77%) too low, the 5 splittings on the surface 0.29 eV (31%) too low and the 3 recombinations 0.28 eV (22%) too high. In rev-vdW-DF2, 29 differences between them of over 0.2 eV (0.87 on average) were 58% off, and 86% had the right sign. So rev-vdW-DF2 missed our pass mark (0.2 eV and 25%, with differences under 50% off and 85% right in sign). RPBE met it. Trends between faces are barely tested. No measured case had a halogen, a precursor or a large ligand, or was on Mo or a silicide.", "In all 26 whole reactions that were checked against tabulated enthalpies (of metal halides, carbonyls and RuO₄), all four methods put the way from the gaseous precursor to the film too far uphill, by a mean 1.6 to 1.9 eV a molecule (47% to 57% of the mean size). Their spread doesn't show this error, and how it's shared among the steps is unknown.", "A random 162 steps were searched again on PET-MAD alone, about three times as hard and from another seed. In rev-vdW-DF2 its top was over 0.1 eV lower (about 14% of a typical barrier) in 24, and that much higher in 11. Only 10 of the lower ones were converged saddles that lead to the products, and those were at most 0.5 eV lower.", "As a test of the program alone, VASP made r²SCAN+rVV10 single points on the same structures for 1099 steps of smaller fragments without spin. Its barriers differed from our DFT code's by a mean 0.004 eV (0.6% of their mean size), and by at most 0.03."], "outcome": "On the lowest proposed path DFT couldn't converge this step's saddle, so the barrier is only an estimate, which may be too high or too low. The top is no stationary point: DFT relaxed it with its reacting coordinates held where PET-MAD's path was highest, and with springs on any other bond within the adsorbate that was about to part. ", "reaction_energy_eV": {"rev-vdW-DF2": -0.24, "r²SCAN+rVV10": 0.03, "optB88-vdW": -0.14, "RPBE": -0.73, "range": "0.76 eV, 267% of their mean size (0.27 eV without RPBE)", "signs": "too near zero to tell"}, "in_rev-vdW-DF2": {"apart": {"NiCp(NO)*": "Ni to 3 Al; C to 1 Al (×3); N to 1 Al; O to 1 Al", "H*": "H to 1 Al", "Ni(NO)*": "Ni to 4 Al and 1 Ni", "CpH*": "C to 1 Al (×4)"}, "at_the_top": {"bonds_to_the_slab_Å": {"Ni1–Al(s)": [2.44, 2.49, 2.66, 2.67], "C6–Al(s)": [2.46], "N12–Al(s)": [1.86], "O13–Al(s)": [1.88], "H14–Ni(s)": [1.62], "H14–Al(s)": [1.88, 1.93]}, "own_bonds_Å": {"Ni1–C2": 2.19, "Ni1–C4": 2.24, "C2–C4": 1.41, "Ni1–C6": 2.21, "C4–C6": 1.45, "Ni1–C8": 2.1, "C6–C8": 1.45, "Ni1–C10": 2.11, "C2–C10": 1.43, "C8–C10": 1.42, "Ni1–N12": 2.18, "N12–O13": 1.39}, "bader_charge_e": -3.0, "bader_charges_e": {"Ni1": -0.34, "C2": -0.06, "C4": -0.1, "C6": -0.34, "C8": -0.13, "C10": -0.07, "N12": -0.72, "O13": -0.89}, "work_function_eV": {"clean": 4.22, "with_it": 3.98}, "d_band_centre_of_the_bonded_atoms_when_clean_eV": -1.98, "largest_move_of_a_slab_atom_Å": 0.21, "wavenumbers_cm-1": "37i 54 72 85 104 138 152 220 227 243 319 358 402 510 550 567 671 676 781 797 809 815 822 871 880 891 964 973 1033 1048 1090 1226 1282 1289 1332 1386 1411 3054 3108 3124 3148 3161", "structure_Å": "Ni1 0.00 0.00 1.47; C2 -0.66 -0.13 3.56; H3 -1.11 -1.03 3.95; C4 -1.35 0.96 2.98; H5 -2.43 1.09 2.94; C6 -0.38 1.92 2.50; H7 -0.57 2.99 2.38; C8 0.94 1.36 2.77; H9 1.88 1.88 2.63; C10 0.75 0.12 3.44; H11 1.54 -0.56 3.75; N12 0.51 -2.11 1.63; O13 1.78 -2.65 1.77; H14 2.35 -1.15 0.19; Al(s) -2.22 -0.27 0.01; Al(s) -0.62 2.16 0.06; Al(s) 1.79 0.63 -0.06; Al(s) 0.03 -1.89 -0.16; Al(s) 2.44 -3.38 0.18; Ni(s) 2.18 -1.45 -1.39; Al(s) 4.26 -0.94 -0.02"}}, "notes_on_the_results": {"doubts": ["NiCp(NO)* has a ring that lies on the slab, and holds its Ni by only one carbon, so it's well on the way to splitting."]}, "run_times": ["a search for a fragment's poses with the learned potential PET-MAD (97 atoms): 1,179 s on 16 vCPUs (Intel Xeon).", "a search for a step's saddles with the learned potential PET-MAD (98 atoms): 3,002 s on 16 vCPUs (Intel Xeon).", "rev-vdW-DF2 search for a saddle and its ends in our DFT code, with the learned potential PET-MAD choosing the steps (98 atoms): 1,076 s on 16 vCPUs (AMD EPYC).", "rev-vdW-DF2 relaxation of a slab in our DFT code (84 atoms): 53 s on 16 vCPUs (Intel Xeon).", "rev-vdW-DF2 single point on a slab in our DFT code, with a search for lower electronic states, 3 runs (84 to 98 atoms): 37 to 995 s each on 16 vCPUs (AMD EPYC, Intel Xeon).", "r²SCAN+rVV10 single point on a slab in our DFT code, with a search for lower electronic states, 2 runs (84 to 98 atoms): 130 to 153 s each on 16 vCPUs (AMD EPYC).", "optB88-vdW single point on a slab in our DFT code, with a search for lower electronic states, 2 runs (84 to 98 atoms): 73 to 240 s each on 16 vCPUs (Intel Xeon).", "RPBE single point on a slab in our DFT code, with a search for lower electronic states, 2 runs (84 to 98 atoms): 37 to 44 s each on 16 vCPUs (AMD EPYC, Intel Xeon).", "searches for saddles and their ends with a learned potential, and not DFT (98 atoms): 23 s on one shared H100.", "rev-vdW-DF2 force constants of an adsorbate by finite differences in our DFT code, 3 runs (98 atoms): 438 to 910 s each on 16 vCPUs (AMD EPYC, Intel Xeon)."]}